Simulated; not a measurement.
{"formula": "Rb3PmF6", "space_group": "P2_1/c", "property": "band gap", "method": {"name": "HSE06, without phonons or spin–orbit coupling", "program": "our DFT code"}, "notes": ["Real 4f levels can lie within the gap, and absorb light below it.", "The remaining notes are on the crystal's structure and ground state.", "Pm is calculated as trivalent, with its 4f electrons held in the core, so their moment and levels are left out. Its PAW file is pslibrary's, regenerated with an added f projector that was set by agreement with VASP."], "values": {"band_gap_eV": 8.3, "gap_type": "direct", "valence_top_at": "Γ", "conduction_bottom_at": "Γ", "least_direct_gap_eV": 8.3}, "structure": {"cell": {"a": 6.641, "b": 6.922, "c": 11.39, "beta": 124.29}, "sites": [["Rb", "2a", 0, 0, 0], ["Rb", "4e", 0.2238, 0.0536, 0.7438], ["Pm", "2d", 0.5, 0, 0.5], ["F", "4e", 0.1756, 0.178, 0.4501], ["F", "4e", 0.2526, 0.7369, 0.424], ["F", "4e", 0.3967, 0.0627, 0.2774]], "relaxed_in": "r²SCAN", "starting_structure": "a calculated one from the Alexandria database"}, "ground_state": {"method": "r²SCAN", "program": "our DFT code", "energy_above_hull_meV_per_atom": 36, "band_gap_eV": 7.02, "magnetic_order_without_4f_moments": "none"}, "notes_on_the_results": {"on_the_method": {"known_error": "In our tests on 19 halides to which it gave over 6 eV, HSE06 was 2 eV narrower than the measured gap on average."}}, "run_times": {"this_property": ["Our DFT code, HSE06 single point with band energies (20 atoms, 12 k-points, bands at 8 k-points): 7.9 min on 16 vCPUs (Intel Xeon)."]}}